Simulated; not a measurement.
{"conductor": "CuAl2 (θ phase)", "grain_boundary": "asymmetric 78° boundary (-7 -4 5)/(-8 -1 -5)", "series": ["Asymmetric high-angle grain boundaries in CuAl2 (θ phase)"], "method_of_the_energies": "Plane-wave PAW DFT in our DFT code, at 0 K, without vibrations or spin–orbit coupling. The periodic cell has 336 atoms, and two boundaries about 16 Å apart, which an inversion makes alike. r²SCAN relaxed its atoms (to 0.015 eV/Å, on a coarser mesh, and without the program's test for saddles) and its third vector. The energies are single points on a mesh of 64 k-points in the whole zone, in 2 layers along the normal, with a Gaussian smearing of 0.15 eV extrapolated to none, and with the search for lower electronic states on. Those in PBEsol and RPBE are on r²SCAN's structures, scaled evenly to each method's own bulk volume. The plane waves fade out smoothly around 450 eV in r²SCAN, 450 eV in PBEsol and 450 eV in RPBE. The boundary's energy is the excess over the perfect crystal, on the same k-points in the plane, so that much of their error cancels.", "method_of_the_resistance": "Landauer transmission at zero bias between two semi-infinite perfect crystals, from plane-wave PAW DFT in our DFT code, in r²SCAN, PBEsol and LAK (the meta-GGA of Lebeda, Aschebrock and Kümmel), all on one structure. The junction's potential comes from a slab of 480 atoms, with about 15 Å or more of each crystal, k-points that span 38 Å or more, a Gaussian smearing of 0.1 eV and no search for lower electronic states. Each crystal's potential comes from a bulk run of its own. The plane waves fade out smoothly around 450 eV in r²SCAN, 360 eV in PBEsol and 570 eV in LAK. The conductance per area, G, is averaged over the electrons' energies at 300 K, with the atoms at rest, and is summed over 32 inequivalent k-points in r²SCAN, on a fixed mesh of 10×6. With G₁ and G₂ the perfect crystals' ballistic conductances, the specific resistance is 1/G − (1/G₁ + 1/G₂)/2, a formula that takes the arriving electrons' directions to be randomised. 1 fΩ m² is 10⁻¹⁵ Ω m². The junction is one boundary of the periodic cell, cut midway to the next on each side, and not relaxed again. The program's second, refined self-consistent run was left out.", "structure_found_by": "Learned potentials only proposed the structures. 4 independent searches, and one more from their best, made 9,316 trials on the learned NEP89 and PET-MAD-XS, many with annealing, that varied the grains' slide and the boundary's number of atoms, and exchanged unlike atoms, at the crystal's own composition. The learned PET-MAD ranked the best, and another learned potential annealed the lowest again. r²SCAN relaxed 20 candidates, and this is the lowest that ended soundly, as the relaxation's mesh ranked them. No larger repeat was tried, and the search kept the boundary to a layer about 10 Å thick.", "tests": "These tests began from our usual meshes, which have a single layer of k-points along the normal. We tested one randomly drawn high-angle boundary in each of nine conductors, in r²SCAN. Grains about 1.7 times as thick changed the energy by at most 3%. Outside MoSi2, they changed the resistance by 4% in Cu and by under 2% in the rest. In six, 18 Å of each crystal in place of 11, and a finer sum over k-points, each changed the resistance by under 1%. MoSi2's changed by 7% with a longer slab and by 2% with a finer sum. Searches twice as long, from other seeds, changed the energy by at most 1.9% for eight boundaries in elemental metals and eight in compounds, but two of their resistances by 5 and 9%. For one boundary each in CoAl, RhAl, IrAl, NiSi and NiSi2, 22 Å of each crystal in place of 15 changed the resistance by at most 0.4%, though a crystal's potential had strayed by up to 0.5 eV. On 15 ordered grain boundaries in 11 conductors, 25 Å of each crystal in the slab changed the resistance by at most 0.5%. As a second code, SIESTA with TBtrans repeated 21 of our smaller general boundaries and faults in PBEsol, on the same structures and by the same formula. Of those, 9 had guests, and all were drawn at random. Our DFT code's whole resistance differed from SIESTA's by a median 0.9%, and by at most 19%.", "lab_check": "We found no usable measurement of the resistance of a boundary or fault in such a compound. On elemental metals' clean boundaries this method missed its lab check, as in earlier studies, since real polycrystals resisted up to several times as much. These energies haven't been compared with measurements.", "geometry": {"chosen": "At random, from the boundaries with unlike planes on the two sides that fit a small periodic cell, are turned by over 15° and lie over 10° from a symmetric one. It stands for a general boundary, but isn't a draw from a real film's.", "lower grain": {"plane": "(-7 -4 5)", "along_x": "[1 -3 -1]"}, "upper grain": {"plane": "(-8 -1 -5)", "along_x": "[1 -3 -1]"}, "disorientation_deg": 78, "that_smallest_equivalent_rotation's_axis_from_the_boundary's_normal_deg": 90, "largest_strain_of_either_grain_in_the_plane_percent": 0.0, "r²SCAN_lattice_constants_A": [6.001, 6.001, 4.8]}, "energy_J_m2": {"r²SCAN": 0.5, "PBEsol": 0.55, "RPBE": 0.44}, "resistance": {"r²SCAN": {"specific_resistance_fOhm_m2": 0.947, "conductance_per_fOhm_m2": 0.5023, "perfect_crystal's_ballistic_conductance_per_fOhm_m2": {"lower grain": 0.964, "upper grain": 0.952}, "percent_of_channels_reflected": {"lower grain": 47.9, "upper grain": 47.2}, "percent_that_must_reflect_for_want_of_a_channel_at_the_same_wavevector_of_this_cell": {"lower grain": 4.0, "upper grain": 3.0}, "change_in_the_resistance_on_every_other_k_point_percent": -2.4}, "PBEsol": {"specific_resistance_fOhm_m2": 0.881, "conductance_per_fOhm_m2": 0.5292, "perfect_crystal's_ballistic_conductance_per_fOhm_m2": {"lower grain": 0.997, "upper grain": 0.985}, "percent_of_channels_reflected": {"lower grain": 46.9, "upper grain": 46.3}, "percent_that_must_reflect_for_want_of_a_channel_at_the_same_wavevector_of_this_cell": {"lower grain": 4.0, "upper grain": 3.0}, "change_in_the_resistance_on_every_other_k_point_percent": -1.1}, "LAK": {"specific_resistance_fOhm_m2": 0.982, "conductance_per_fOhm_m2": 0.4888, "perfect_crystal's_ballistic_conductance_per_fOhm_m2": {"lower grain": 0.946, "upper grain": 0.935}, "percent_of_channels_reflected": {"lower grain": 48.3, "upper grain": 47.7}, "percent_that_must_reflect_for_want_of_a_channel_at_the_same_wavevector_of_this_cell": {"lower grain": 4.0, "upper grain": 3.0}, "change_in_the_resistance_on_every_other_k_point_percent": -3.5}}, "its_range_across_methods_as_percent_of_their_mean": 10.9, "resistivity_that_one_such_boundary_across_a_line_every_10_nm_would_add_uOhm_cm": {"r²SCAN": 9.47, "PBEsol": 8.81, "LAK": 9.82}, "resistance_over_that_of_a_wall_that_scatters_every_electron_at_random": {"r²SCAN": 0.91, "PBEsol": 0.87, "LAK": 0.92}, "copper_by_the_same_methods": {"of": "the mean of six asymmetric high-angle grain boundaries", "specific_resistance_fOhm_m2": {"r²SCAN": 0.185, "PBEsol": 0.184, "LAK": 0.19}, "this_one's_over_that": {"r²SCAN": 5.1, "PBEsol": 4.8, "LAK": 5.2}}, "another_form_of_this_boundary": {"about": "In r²SCAN, the highest form on which one of the searches ended, as the relaxation's mesh ranked them.", "energy_J_m2": 0.53, "specific_resistance_fOhm_m2": 0.928}, "the_boundary": {"about": "In r²SCAN, against the perfect crystal with as many atoms. An atom is disturbed if its dozen or so nearest neighbours lie, as a root mean square, over 0.24 Å from their places on either side, where one of the wrong element counts as missing.", "repeat's_area_A2": 146.9, "excess_volume_A3_per_A2": 0.0, "disturbed_atoms_per_nm2": 49.7, "thickness_of_their_layer_A": 9.3, "change_in_pairs_within_2.96_A_per_nm2": {"Al–Al": 32.7, "Al–Cu": -5.4, "Cu–Cu": 3.4}, "shortest_distances_A": {"Al–Al": {"here": 2.59, "in_the_bulk": 2.7}, "Al–Cu": {"here": 2.37, "in_the_bulk": 2.56}, "Cu–Cu": {"here": 2.39, "in_the_bulk": 2.4}}, "roomiest_hole's_distance_to_its_atoms_A": {"here": 2.25, "in_the_bulk": 1.85}}, "structure": {"repeat_in_the_plane_A": [[9.7878, 0.0, 0.0], [-2.9421, 15.0123, 0.0]], "lower_crystal": {"fills_the_heights_below_A": -0.08, "vectors_A": [[-9.7878, 0.0, 0.0], [2.9421, -15.0123, 0.0], [3.0913, 3.7236, 0.5882]], "atoms_A": [["Cu", 0.663, 4.566, 2.5], ["Cu", 0.075, 6.369, 3.971], ["Al", -2.389, 4.373, -0.442], ["Al", 1.875, 6.798, 2.207], ["Al", 0.705, 5.033, -0.013], ["Al", -1.219, 6.138, 1.778]]}, "atoms_between_A": [["Al", 0.724, 5.015, -0.007], ["Al", 6.122, 9.997, 0.007], ["Al", 0.691, 8.111, 0.133], ["Cu", 4.956, 4.668, 0.164], ["Al", -0.583, 10.645, 0.419], ["Cu", 4.992, 14.063, 0.436], ["Al", 3.772, 8.762, 0.566], ["Al", -0.575, 13.7, 0.586], ["Al", 3.754, 11.858, 0.685], ["Cu", 8.004, 8.407, 0.743], ["Al", 2.537, 14.387, 1.039], ["Cu", 1.275, 2.747, 1.055], ["Al", 6.859, 12.495, 1.154], ["Al", 5.501, 2.422, 1.237], ["Cu", 1.294, 12.158, 1.298], ["Al", 0.038, 0.53, 1.309], ["Cu", 4.35, 6.482, 1.618], ["Al", 8.586, 3.076, 1.643], ["Al", 3.153, 1.188, 1.753], ["Al", 8.561, 6.113, 1.757], ["Cu", 7.374, 0.86, 1.928], ["Al", 3.169, 4.235, 1.938], ["Al", 1.877, 6.775, 2.154], ["Cu", 7.391, 10.235, 2.192], ["Al", 1.814, 9.901, 2.32], ["Al", 6.229, 4.892, 2.398], ["Cu", 0.692, 4.563, 2.491], ["Al", 6.203, 7.976, 2.501], ["Al", 4.949, 10.555, 2.719], ["Cu", 0.72, 13.95, 2.789], ["Al", -0.529, 8.667, 2.894], ["Al", 4.974, 13.618, 2.944], ["Al", -0.512, 11.731, 3.054], ["Cu", 3.731, 8.313, 3.063], ["Al", -1.736, 14.274, 3.376], ["Cu", 6.786, 2.658, 3.441], ["Al", 2.605, 12.444, 3.477], ["Al", 1.266, 2.325, 3.586], ["Cu", 6.839, 12.056, 3.677], ["Al", 5.577, 0.415, 3.685], ["Cu", 0.056, 6.373, 3.938], ["Al", 4.354, 2.995, 4.049], ["Al", 4.322, 6.018, 4.09], ["Al", 8.722, 1.091, 4.104], ["Al", 8.67, 4.133, 4.248], ["Cu", 3.109, 0.729, 4.284], ["Cu", 3.128, 10.214, 4.432], ["Al", 7.339, 6.628, 4.508], ["Al", 1.766, 8.09, 4.595], ["Al", 1.97, 4.821, 4.692], ["Al", 7.35, 9.824, 4.728], ["Cu", 6.241, 4.421, 5.104], ["Cu", 6.253, 13.862, 5.161], ["Al", 0.605, 10.524, 5.171], ["Al", 5.014, 8.563, 5.219], ["Al", 4.964, 11.69, 5.312], ["Al", 0.635, 13.455, 5.333], ["Cu", -0.683, 8.221, 5.343], ["Cu", 2.611, 2.587, 5.813], ["Al", 3.818, 14.191, 5.814], ["Al", -1.701, 12.215, 5.906], ["Al", 6.873, 2.113, 5.907], ["Al", 1.279, 0.315, 5.999], ["Cu", 2.53, 12.021, 6.009], ["Al", 0.125, 2.864, 6.258], ["Al", 4.491, 0.806, 6.378], ["Al", -0.052, 5.93, 6.401], ["Al", 5.386, 6.096, 6.581], ["Al", 2.857, 6.845, 6.592], ["Cu", 8.668, 0.662, 6.721], ["Al", 3.181, 9.808, 6.834], ["Al", 7.298, 7.938, 6.957], ["Al", 4.803, 3.353, 7.083], ["Cu", -1.153, 10.059, 7.153], ["Al", 0.793, 8.519, 7.178], ["Al", 6.114, 10.482, 7.366], ["Al", 2.232, 4.373, 7.512], ["Al", 6.436, 13.341, 7.683], ["Cu", 1.93, 13.736, 7.706], ["Al", 7.303, 4.589, 7.786], ["Cu", 4.784, 8.261, 7.824], ["Al", 0.934, 11.301, 7.894], ["Al", -0.557, 13.817, 8.065], ["Al", 3.941, 12.191, 8.084], ["Al", 2.426, 1.645, 8.088], ["Cu", -0.074, 4.341, 8.259], ["Al", 4.137, 14.944, 8.473], ["Al", 8.395, 2.262, 8.558], ["Cu", 1.207, 6.614, 8.621], ["Cu", 6.296, 6.595, 8.785], ["Cu", 0.424, 0.415, 8.816], ["Al", 3.803, 6.067, 9.013], ["Al", 2.599, 8.72, 9.114], ["Cu", 6.865, 9.058, 9.184], ["Al", 4.6, 0.612, 9.336], ["Cu", 6.122, 2.685, 9.349], ["Al", -1.488, 11.1, 9.408], ["Al", -0.51, 8.327, 9.577], ["Al", 3.802, 3.38, 9.633], ["Cu", 2.506, 11.151, 9.828], ["Cu", 5.345, 13.225, 9.916], ["Al", 5.026, 10.593, 10.059], ["Al", 0.648, 2.667, 10.095], ["Cu", 1.844, 4.845, 10.135], ["Al", -0.607, 5.664, 10.158], ["Cu", 2.909, 13.547, 10.209], ["Cu", -1.882, 13.447, 10.224], ["Al", 0.616, 12.803, 10.401], ["Al", 6.132, 4.919, 10.553], ["Al", 5.032, 7.875, 10.632], ["Al", 2.307, 0.614, 10.684], ["Cu", 7.408, 7.211, 10.838], ["Cu", 6.715, 0.779, 10.864], ["Al", 0.703, 10.021, 11.189], ["Al", 1.83, 7.144, 11.198], ["Al", 9.228, 0.186, 11.231], ["Al", 7.927, 2.939, 11.295], ["Cu", 3.161, 9.403, 11.378], ["Al", 7.392, 9.54, 11.68], ["Cu", 2.471, 3.047, 11.692], ["Al", 4.986, 2.371, 11.84], ["Cu", -1.08, 11.688, 11.862], ["Al", 6.302, 12.23, 11.879], ["Al", 3.777, 5.188, 11.887], ["Cu", 7.988, 5.282, 12.25], ["Al", 3.082, 11.775, 12.254], ["Al", 1.909, 14.571, 12.269], ["Cu", 4.398, 13.93, 12.364], ["Al", -0.515, 7.506, 12.466], ["Al", 0.673, 4.653, 12.473], ["Cu", 3.743, 7.559, 12.801], ["Al", -1.172, 13.98, 12.829], ["Al", 0.614, 1.85, 12.93], ["Al", 5.029, 9.781, 13.027], ["Al", 6.206, 6.927, 13.041], ["Cu", 3.078, 1.166, 13.053], ["Al", 7.299, 1.246, 13.396], ["Cu", -0.541, 9.849, 13.404], ["Al", 6.121, 4.108, 13.502], ["Al", 0.766, 12.007, 13.596], ["Al", 1.935, 9.198, 13.598], ["Cu", 8.575, 3.458, 13.706], ["Cu", 4.976, 12.136, 13.96], ["Al", 3.039, 3.548, 14.087], ["Al", 1.88, 6.397, 14.127], ["Al", 6.267, 14.305, 14.137], ["Al", 7.481, 11.474, 14.2], ["Cu", 4.332, 5.761, 14.294], ["Cu", 0.733, 14.376, 14.517], ["Al", 8.546, 5.833, 14.672], ["Al", 3.19, 13.751, 14.678], ["Al", 7.387, 8.691, 14.696], ["Al", 4.974, 1.557, 14.753], ["Cu", 0.066, 8.022, 14.867], ["Cu", 9.182, 1.645, 15.133], ["Al", 3.122, 10.961, 15.246], ["Al", 4.297, 8.114, 15.249], ["Al", 1.877, 1.008, 15.311], ["Al", 0.679, 3.859, 15.373], ["Cu", 5.574, 10.315, 15.447], ["Cu", 4.925, 3.938, 15.736], ["Al", 0.03, 10.394, 15.814], ["Al", -1.132, 13.233, 15.827], ["Al", 7.391, 3.289, 15.942], ["Al", 6.207, 6.139, 15.978], ["Cu", 1.319, 12.581, 16.016], ["Cu", 0.64, 6.221, 16.352], ["Al", 5.543, 12.684, 16.379], ["Al", 7.303, 0.472, 16.399], ["Al", 3.129, 5.596, 16.535], ["Al", 1.948, 8.397, 16.555], ["Cu", 6.851, 14.859, 16.583]], "upper_crystal": {"fills_the_heights_above_A": 16.761, "vectors_A": [[-9.7878, 0.0, 0.0], [2.9421, -15.0123, 0.0], [-4.2682, 2.2813, 0.5882]], "atoms_A": [["Cu", 6.173, 8.498, 16.908], ["Cu", 5.585, 10.301, 15.438], ["Al", 3.122, 5.577, 16.506], ["Al", 7.385, 8.659, 14.663], ["Al", 6.216, 6.13, 15.946], ["Al", 4.291, 8.106, 15.223]]}}, "run_times": ["r²SCAN relaxation of the bulk, in our DFT code (6 atoms): 52 s on 16 vCPUs (AMD EPYC).", "search for the boundary's low forms, on the learned potentials NEP89, PET-MAD-XS and PET-MAD, 5 runs: 7,631 to 7,673 s each on 32 vCPUs (AMD EPYC, Intel Xeon).", "anneals by molecular dynamics, and relaxations with a learned potential, and not DFT, 3 runs (318 to 336 atoms): 621 to 713 s each on one shared H100.", "r²SCAN relaxation of a form of the boundary, in our DFT code, 14 runs (318 to 336 atoms): 33 to 52 s each on one H100.", "r²SCAN single points of the grains' perfect crystals, in our DFT code (6 atoms): 31 s on 16 vCPUs (Intel Xeon).", "r²SCAN relaxation of a form of the boundary, in our DFT code, 6 runs (318 to 336 atoms): 541 to 1,311 s each on 32 vCPUs (AMD EPYC, Intel Xeon).", "r²SCAN single point of the bicrystal, in our DFT code, 2 runs (318 to 336 atoms): 145 to 180 s each on one H100.", "r²SCAN single points of the grains' perfect crystals, in our DFT code (6 atoms): 25 s on one H100.", "PBEsol relaxation of the bulk, in our DFT code (6 atoms): 36 s on 16 vCPUs (AMD EPYC).", "PBEsol single point of the bicrystal, in our DFT code (336 atoms): 87 s on one H100.", "PBEsol single points of the grains' perfect crystals, in our DFT code (6 atoms): 13 s on one H100.", "RPBE relaxation of the bulk, in our DFT code (6 atoms): 35 s on 16 vCPUs (AMD EPYC).", "RPBE single point of the bicrystal, in our DFT code (336 atoms): 69 s on one H100.", "RPBE single points of the grains' perfect crystals, in our DFT code (6 atoms): 28 s on one H100.", "r²SCAN transmission in our DFT code, 2 runs (467 to 480 atoms): 201 to 211 s each on one H100.", "PBEsol transmission in our DFT code (480 atoms): 194 s on one H100.", "LAK transmission in our DFT code (480 atoms): 623 s on one H100."]}